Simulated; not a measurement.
{"formula": "Ca8P5H", "space_group": "I-4", "property": "band gap", "method": {"name": "HSE06, without phonons or spin–orbit coupling, but for the values that name the coupling", "program": "dft", "known_error": "In our tests on 150 semiconductors to which it gave 1 to 4 eV, HSE06 missed the measured gap by 0.3 eV on average, and was up to about 1 eV too narrow in ionic ones."}, "notes": ["HSE06's band edges were sought on its k-mesh, at points where the ground state's bands lie at or near their edges, and where its own levels pointed to a narrower gap. So a place that symmetry doesn't fix is usually taken from those bands, and is only rough.", "Coordinates of k are in the reciprocal axes of the conventional cell."], "values": {"band_gap_eV": 2.17, "gap_type": "indirect", "valence_top_at": "Γ", "conduction_bottom_at": "zone-boundary point k = (0.5, 0.5, 0)", "least_direct_gap_eV": 2.46, "least_direct_gap_at": "near k = (0.14, 0.05, 0.27)", "band_gap_with_spin_orbit_eV": 2.16}, "structure": {"cell": {"a": 8.661, "c": 8.74}, "sites": [["Ca", "8g", 0.0661, 0.179, 0.304], ["Ca", "8g", 0.0732, 0.3105, 0.9277], ["P", "2a", 0, 0, 0], ["P", "8g", 0.1336, 0.2497, 0.6169], ["H", "2c", 0, 0.5, 0.25]], "relaxed_in": "r²SCAN", "starting_structure": "a calculated one from the Alexandria database"}, "ground_state": {"method": "r²SCAN", "program": "dft", "energy_above_hull_meV_per_atom": 47, "band_gap_eV": 1.79, "magnetic_order": "none"}, "notes_on_the_results": {"notes": ["The gap with spin–orbit coupling is HSE06's, less the 0.01 eV that the coupling takes from the gap in r²SCAN on this structure."]}, "run_times": {"this_property": ["HSE06 single point with band energies (14 atoms, 3×3×3 k-mesh, bands at 6 k-points): 15 s on 16 vCPUs (Intel Xeon).", "r²SCAN+SOC single point with band energies (14 atoms, 3×3×3 k-mesh, with a search for the band edges over many further k-points): 47 s on 16 vCPUs (Intel Xeon).", "Together these used 17 vCPU-minutes.", "Of these, the runs added for a study of the band edges with spin–orbit coupling (methods run: r²SCAN+SOC) used 13 vCPU-minutes.", "A calculation may also rest on runs that weren't added for it."]}}